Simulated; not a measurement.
{"step": "SiH2N(CH3)2* → SiHN(CH3)2* + H*", "face": "tetragonal MoSi₂(110)", "about": "Part of a network of reactions for the thermal atomic layer deposition of MoSi2 on itself. The slab was cut from the crystal at rev-vdW-DF2's lattice (a = 3.215, c = 7.867 Å), and is 6.8 Å thick, with its lowest 50% of atoms held and Mo and Si outermost. In rev-vdW-DF2 its surface energy is 8% above that of the lowest face that was tried, (112), at chemical potentials midway between those of the film's equilibria with its two neighbouring solids. In rev-vdW-DF2's tests of this slab with Cl, CO and an adatom, a finer k-mesh than the energies' moved an energy of adsorption by up to 0.005 eV (0.2%), a wider cell (where the site was the same) by 0.007 eV (0.3%), and more held layers by 0.04 eV (2.1%), where the percentages are of those energies' mean size. The film is taken to be this form of the crystal, though it may grow in another, or be amorphous.", "method": "Plane-wave PAW DFT in our DFT code. rev-vdW-DF2 made the structures and vibrations, from starts that learned potentials proposed, and r²SCAN+rVV10, optB88-vdW and RPBE are single points on those structures. optB88-vdW is close kin to rev-vdW-DF2, so their agreement shows little, and RPBE has no dispersion, so it binds large fragments too weakly. A star marks what is adsorbed. Each fragment is alone in its cell on a clean face, where a film that grows is crowded and rough. Energies are electronic, with no zero-point energy unless they say so. The slab is Mo28Si56, with its lowest 42 atoms held, in a cell of 1.25 nm² by 25 Å, with a dipole correction. Its k-mesh is 2×2 shifted for structures and 3×3 for energies, which are extrapolated from a Gaussian smearing of 0.2 eV. Each energy had a search for lower electronic states. rev-vdW-DF2's also tested for a magnet, and the other methods have spin only where it found one. Wavenumbers are with the slab held still, so by the reduced mass the stretch of a bond to one of its atoms is too low, by up to about half where that atom is much the lighter. Reactants and products are each at their lowest found, and apart, from runs that aren't among those timed here. Atoms count as bonded within 1.22 times the sum of their covalent radii plus 0.1 Å, and hollows of different stacking aren't told apart.", "search": "The learned potential PET-MAD began 18 scans and 40 guesses with the bonds half made, and refined the lowest, which it also tried at 24 other places. Another learned potential climbed from 32 copies of the lowest tops. DFT tried 3 of the lowest paths, and a lower one may exist. Moves between sites and conformers are taken to be faster than the step. One calculator jumped between all these structures, which is the likely cause of any warning on its trajectory's energy.", "known_errors": ["Against 15 barriers of small molecules on Ru, Rh, Ir and NiAl, derived from measurements (three are those of functionals that match molecular beams, one of them RPBE), the mean absolute error was 0.41 eV (46% of the mean size) in rev-vdW-DF2, 0.50 (55%) in r²SCAN+rVV10, 0.35 (39%) in optB88-vdW and 0.16 (18%) in RPBE. On average rev-vdW-DF2 put the 7 from the gas 0.56 eV (77%) too low, the 5 splittings on the surface 0.29 eV (31%) too low and the 3 recombinations 0.28 eV (22%) too high. In rev-vdW-DF2, 29 differences between them of over 0.2 eV (0.87 on average) were 58% off, and 86% had the right sign. So rev-vdW-DF2 missed our pass mark (0.2 eV and 25%, with differences under 50% off and 85% right in sign). RPBE met it. Trends between faces are barely tested. No measured case had a halogen, a precursor or a large ligand, or was on Mo or a silicide.", "A random 162 steps were searched again on PET-MAD alone, about three times as hard and from another seed. In rev-vdW-DF2 its top was over 0.1 eV lower (about 14% of a typical barrier) in 24, and that much higher in 11. Only 10 of the lower ones were converged saddles that lead to the products, and those were at most 0.5 eV lower.", "As a test of the program alone, VASP made r²SCAN+rVV10 single points on the same structures for 1099 steps of smaller fragments without spin. Its barriers differed from our DFT code's by a mean 0.004 eV (0.6% of their mean size), and by at most 0.03."], "outcome": "The top is a saddle that was converged on DFT's forces, with a negative curvature along its mode. DFT relaxations from its two sides gave the structures before and after it. Those could stop at 0.05 eV/Å, so either may be a shelf and no true minimum.", "top_above_the_reactants_eV": {"rev-vdW-DF2": 0.35, "r²SCAN+rVV10": 0.33, "optB88-vdW": 0.47, "RPBE": 0.22, "range": "0.25 eV, 73% of their mean size (0.14 eV without RPBE)"}, "reaction_energy_eV": {"rev-vdW-DF2": -0.02, "r²SCAN+rVV10": -0.08, "optB88-vdW": 0.04, "RPBE": 0.02, "range": "0.12 eV, of values near zero (0.12 eV without RPBE)", "signs": "differ"}, "rates": {"about": "By transition-state theory, at kT/h over the highest in free energy of the top and the two sides, with no tunnelling, diffusion or count of equivalent paths. Where two fragments meet, a constant is per site, and is to be multiplied by both coverages. The adsorbate's atoms vibrate harmonically on a rigid slab, with imaginary modes and those under 50 cm⁻¹ raised to that, which understates the entropy of what is loosely bound.", "°C": [200, 300, 400], "forward": {"rev-vdW-DF2_zero_point_change_to_the_top_eV": -0.12, "rev-vdW-DF2_prefactor_over_the_top_at_300_°C_per_s": "4.6e+13", "log10_rate_constant_per_s": {"rev-vdW-DF2": [11.1, 11.6, 12.0], "r²SCAN+rVV10": [11.3, 11.8, 12.1], "optB88-vdW": [9.9, 10.6, 11.2], "RPBE": [12.5, 12.8, 13.0], "range": [2.6, 2.2, 1.8], "range_without_RPBE": [1.4, 1.2, 0.9]}}, "backward": {"rev-vdW-DF2_zero_point_change_to_the_top_eV": -0.05, "rev-vdW-DF2_prefactor_over_the_top_at_300_°C_per_s": "3.9e+13", "log10_rate_constant_per_s": {"rev-vdW-DF2": [10.0, 10.7, 11.2], "r²SCAN+rVV10": [9.7, 10.4, 10.9], "optB88-vdW": [9.5, 10.3, 10.8], "RPBE": [11.9, 12.3, 12.5], "range": [2.4, 2.0, 1.7], "range_without_RPBE": [0.5, 0.4, 0.4]}}}, "in_rev-vdW-DF2": {"apart": {"SiH2N(CH3)2*": "N to 1 Si; Si to 1 Mo and 1 Si", "SiHN(CH3)2*": "N to 1 Mo; Si to 1 Mo and 2 Si", "H*": "H to 1 Mo"}, "along_the_path": {"before": {"eV_against_the_top_on_the_structures_mesh": -0.16, "parting_Si10–H12_Å": 1.7, "bonded": "Si to 1 Mo and 2 Si; H to 1 Mo"}, "top": {"eV_against_the_top_on_the_structures_mesh": 0.0, "parting_Si10–H12_Å": 2.43, "bonded": "Si to 1 Mo and 2 Si; H to 1 Mo"}, "after": {"eV_against_the_top_on_the_structures_mesh": -0.02, "parting_Si10–H12_Å": 2.73, "bonded": "Si to 1 Mo and 2 Si; H to 1 Mo and 1 Si"}}, "at_the_top": {"bonds_to_the_slab_Å": {"Si10–Mo(s)": [2.47], "Si10–Si(s)": [2.6, 2.61], "H12–Mo(s)": [1.77]}, "own_bonds_Å": {"C1–N5": 1.46, "N5–C6": 1.44, "C6–H9": 1.14, "N5–Si10": 1.75, "Si10–H11": 1.5}, "bader_charge_e": -0.24, "bader_charges_e": {"C1": 0.33, "N5": -1.41, "C6": 0.36, "Si10": 1.4}, "work_function_eV": {"clean": 4.45, "with_it": 4.07}, "d_band_centre_of_the_bonded_atoms_when_clean_eV": -0.11, "largest_move_of_a_slab_atom_Å": 0.11, "wavenumbers_cm-1": "274i 51 59 108 123 158 209 240 286 322 347 370 409 504 643 836 950 1044 1056 1104 1166 1237 1344 1380 1404 1419 1432 1447 1645 2063 2468 2863 2938 2946 3009 3020", "structure_Å": "C1 0.00 0.00 3.84; H2 -1.09 -0.03 3.98; H3 0.30 -0.93 3.31; H4 0.49 0.01 4.83; N5 0.38 1.19 3.08; C6 1.80 1.36 2.96; H7 2.30 1.14 3.91; H8 2.06 2.37 2.63; H9 2.27 0.63 2.20; Si10 -0.80 1.90 1.99; H11 -2.05 1.73 2.82; H12 -0.71 4.27 1.47; Si(s) 0.32 0.80 -0.08; Si(s) -2.31 1.29 -0.05; Mo(s) -0.54 3.32 -0.02"}}, "run_times": ["a search for a fragment's poses with the learned potential PET-MAD (96 atoms): 477 s on 16 vCPUs (AMD EPYC).", "a search for a step's saddles with the learned potential PET-MAD (96 atoms): 914 s on 16 vCPUs (Intel Xeon).", "rev-vdW-DF2 search for a saddle and its ends in our DFT code, with the learned potential PET-MAD choosing the steps, 2 runs (96 atoms): 206 to 945 s each on 16 vCPUs (Intel Xeon).", "rev-vdW-DF2 relaxation of a slab in our DFT code (84 atoms): 23 s on 16 vCPUs (AMD EPYC).", "rev-vdW-DF2 single point on a slab in our DFT code, with a search for lower electronic states, 3 runs (84 to 96 atoms): 23 to 785 s each on 16 vCPUs (AMD EPYC, Intel Xeon).", "r²SCAN+rVV10 single point on a slab in our DFT code, with a search for lower electronic states, 2 runs (84 to 96 atoms): 89 to 314 s each on 16 vCPUs (AMD EPYC, Intel Xeon).", "optB88-vdW single point on a slab in our DFT code, with a search for lower electronic states, 2 runs (84 to 96 atoms): 34 to 77 s each on 16 vCPUs (AMD EPYC, Intel Xeon).", "RPBE single point on a slab in our DFT code, with a search for lower electronic states, 2 runs (84 to 96 atoms): 37 to 51 s each on 16 vCPUs (AMD EPYC, Intel Xeon).", "searches for saddles and their ends with a learned potential, and not DFT (96 atoms): 32 s on one shared H100.", "rev-vdW-DF2 force constants of an adsorbate by finite differences in our DFT code, 2 runs (96 atoms): 437 to 787 s each on 16 vCPUs (AMD EPYC, Intel Xeon)."]}